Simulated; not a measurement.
{"formula": "Fe2P2O7", "space_group": "P-1", "property": "electronic permittivity and Born charges", "method": {"name": "HSE06 perturbation theory, with the ions held, on the structure from r²SCAN+U (U = 2.5 eV on Fe), in its magnetic order", "program": "dft", "known_error": "In our tests of HSE06 on 15 magnetic insulators, beside four in which it gave no value or didn't finish, the electronic permittivity was typically 6% from the measured one, and no crystal's mean error was much over 10%, except in two compounds of Eu, whose values were 20 and 51% too high."}, "notes": ["The indices and the reflectance, at normal incidence, hold well below the gap and above the vibrations, and the polarisability is by Clausius and Mossotti's relation. A single permittivity is a mean over directions, and the single index and the reflectance follow from the mean electronic permittivity. The principal indices are listed lowest first, and the birefringence is their spread.", "Tensors have x along a and y in the plane of a and b, and a Born tensor is that of the atom at its site's listed position, with a row for each direction of the field. An element's sites are numbered in the structure's order.", "The structure's stability wasn't tested in HSE06.", "The remaining notes are on the crystal's structure and ground state.", "In our tests on oxides, the gap in r²SCAN with a U missed measured ones by 0.5 eV on average, and was about as often too wide as too narrow.", "r²SCAN+U can choose the wrong magnetic order, or give one to a crystal that really has none."], "values": {"electronic_permittivity": 2.99, "refractive_index": 1.73, "principal_refractive_indices": [1.716, 1.728, 1.746], "birefringence": 0.03, "reflectance_below_the_gap": 0.071, "electronic_polarisability_Å3_per_formula_unit": 11.7, "electronic_permittivity_tensor": [[2.97, 0.03, 0.03], [0.03, 3.03, 0.01], [0.03, 0.01, 2.98]], "born_charges_e": [{"site": "Fe", "mean": 2.43, "tensor": [[2.19, 0.21, 0.04], [0.14, 2.69, 0.02], [0.06, -0.04, 2.41]]}, {"site": "P", "mean": 4.0, "tensor": [[4.14, -0.18, -0.08], [-0.01, 3.94, 0.2], [-0.11, 0.27, 3.93]]}, {"site": "O1", "mean": -2.08, "tensor": [[-1.8, 0.79, 1.08], [0.78, -1.84, -1.19], [1.13, -1.19, -2.59]]}, {"site": "O2", "mean": -1.85, "tensor": [[-2.06, -0.51, -0.57], [-0.58, -1.72, -0.19], [-0.62, -0.19, -1.77]]}, {"site": "O3", "mean": -1.77, "tensor": [[-1.61, -0.58, 0.42], [-0.55, -2.21, 0.23], [0.41, 0.29, -1.51]]}, {"site": "O4", "mean": -1.77, "tensor": [[-1.76, 0.67, -0.35], [0.61, -1.78, 0.33], [-0.31, 0.25, -1.76]]}]}, "structure": {"cell": {"a": 4.503, "b": 5.253, "c": 5.525, "alpha": 103.7, "beta": 97.93, "gamma": 99.09}, "sites": [["Fe", "2i", 0.4826, 0.318, 0.6991], ["P", "2i", 0.0914, 0.784, 0.7868], ["O", "1a", 0, 0, 0], ["O", "2i", 0.2126, 0.3812, 0.3699], ["O", "2i", 0.2757, 0.9351, 0.6355], ["O", "2i", 0.2786, 0.6223, 0.9195]], "relaxed_in": "r²SCAN+U (U = 2.5 eV on Fe)", "starting_structure": "a measured one from the Crystallography Open Database"}, "ground_state": {"method": "r²SCAN+U", "program": "dft", "energy_above_hull_meV_per_atom": 0, "magnetic_order": "antiferromagnetic"}, "run_times": {"this_property": ["HSE06 single point (22 atoms, 16 k-points, spin-polarised): 3.9 min on 16 vCPUs (AMD EPYC).", "HSE06 DFPT permittivity and Born charges with their ground state (22 atoms, 16 k-points, spin-polarised): 18 min on 16 vCPUs (AMD EPYC).", "Together these used 5.9 vCPU-hours."]}}